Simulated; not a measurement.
{"formula": "SrPdAl3", "space_group": "Cmcm", "property": "relaxed structure and formation energy", "method": {"name": "r²SCAN", "program": "dft", "known_error": "On alloys and other crystals with few anions or none in our tests, it missed measured formation enthalpies by 0.05 eV per atom and volumes by 1.5% on average. Its competing phases and elements may have used any of our builds. Put on one zero, their energies agreed within 0.13 meV per atom in nine of ten, but about one magnetic run in fifty ended in another state."}, "notes": ["A learned potential took the relaxation's first steps, and DFT finished it. No distortion of lower symmetry was looked for, except any that an order of spins or orbitals brings, so the crystal may be unstable against one.", "The hull is built from a list of measured and predicted phases of these elements, in the same method. Most of those were relaxed by a learned potential and then loosely by DFT, which in a few left the potential's cell as it was.", "In our tests the cohesive energies of 22 transition metals missed by 0.4 eV per atom on average, and a compound carries its elements' errors in proportion.", "The states at the Fermi level are averaged over about 0.1 eV.", "A label such as Al1 counts that element's sites, in the structure's order.", "The formation energy is relative to fcc Sr (ferromagnetic in r²SCAN, unlike the real metal; the moments lower that metal by about 8 meV per Sr atom), fcc Pd (ferromagnetic in r²SCAN, unlike the real metal; the moments lower that metal by about 10 meV per Pd atom) and fcc Al.", "Our list of phases has no other structure of this formula, so none was compared."], "structure": {"cell": {"a": 6.46, "b": 10.621, "c": 6.037}, "sites": [["Sr", "4c", 0, 0.2356, 0.25], ["Pd", "4c", 0, 0.9, 0.25], ["Al", "4c", 0, 0.663, 0.25], ["Al", "8e", 0.2756, 0, 0]], "relaxed_in": "r²SCAN", "before_relaxation": {"source": "a guess, made by putting other elements into another crystal's structure, and relaxing or resizing it with learned potentials", "space_group": "Cmcm", "cell": {"a": 6.47, "b": 10.559, "c": 6.076}, "sites": [["Sr", "4c", 0, 0.2369, 0.25], ["Pd", "4c", 0, 0.9022, 0.25], ["Al", "4c", 0, 0.6633, 0.25], ["Al", "8e", 0.2741, 0, 0]]}}, "values": {"formation_energy_eV_per_atom": -0.573, "energy_above_hull_meV_per_atom": 13, "cohesive_energy_eV_per_atom": 3.91, "band_gap_eV": 0.0, "states_at_fermi_level_per_eV_per_atom": 0.28, "unenhanced_sommerfeld_coefficient_mJ_per_K2_per_mol_of_atoms": 0.66, "density_g_per_cm3": 4.41, "volume_Å3_per_atom": 20.71, "magnetic_order": "none", "dimensions_of_bonding": 3, "is_polar": false, "nearest_neighbours_Å": {"Pd–Al": 2.52, "Sr–Al": 3.2}, "neighbours": {"Sr": "12 Al at 3.20 to 3.50 Å and 5 Pd (2 at 3.34, 1 at 3.56 and 2 at 3.67 Å)", "Pd": "5 Al (1 at 2.52 and 4 at 2.56 Å) and 5 Sr (2 at 3.34, 1 at 3.56 and 2 at 3.67 Å)", "Al1": "1 Pd at 2.52 Å, 4 Al at 2.72 Å and 4 Sr (2 at 3.20 and 2 at 3.32 Å)", "Al2": "2 Pd at 2.56 Å, 5 Al (2 at 2.72, 1 at 2.90 and 2 at 3.02 Å) and 4 Sr (2 at 3.42 and 2 at 3.50 Å)"}, "shortest_distances_of_other_pairs_Å": {"Pd–Pd": 3.69}, "lowest_mixture_of_other_formulas": [{"formula": "SrPd2Al5", "space_group": "Immm", "share_of_atoms": 0.533, "formation_energy_eV_per_atom": -0.655, "structure_is_from": "OQMD"}, {"formula": "SrPdAl2", "space_group": "Cmcm", "share_of_atoms": 0.267, "formation_energy_eV_per_atom": -0.665, "structure_is_by_analogy": true}, {"formula": "SrAl2", "space_group": "Imma", "share_of_atoms": 0.2, "formation_energy_eV_per_atom": -0.3, "structure_is_from": "the Materials Project"}], "energy_above_that_mixture_meV_per_atom": 13}, "notes_on_the_results": {"notes": ["The relaxed crystal is itself among the listed phases, one built by analogy with a form of SrPdGa₃.", "No moments survive from a start with parallel spins.", "Its electrons could fill whole bands, but these overlap the next by at least 1.80 eV."]}, "run_times": {"relaxation_and_ground_state": ["The learned potential PET-MAD, first guess at the structure, which DFT may not use (10 atoms): 11 s on 4 vCPUs (AMD EPYC).", "r²SCAN single point, 4 runs (10 atoms): from 10 s (48 k-points, spin-polarised) to 19 s (448 k-points) on 4 vCPUs, summing to 57 s.", "r²SCAN relaxation, 2 runs (10 atoms): 10 s (180 k-points, 6 steps) and 10 s (448 k-points, 3 steps) on 16 vCPUs (AMD EPYC).", "r²SCAN single point with band energies (10 atoms, 240 k-points, bands at 179 k-points): 9 s on 16 vCPUs (AMD EPYC).", "Together these used 12 vCPU-minutes."]}}